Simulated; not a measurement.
{"step": "CHCCHO* → CHCCO* + H*", "face": "Cu(111)", "about": "Part of a network of reactions for the thermal atomic layer deposition of Cu on itself. The slab was cut from the crystal at rev-vdW-DF2's lattice (a = 3.608 Å), and is 6.2 Å thick, with its lowest 50% of atoms held. In rev-vdW-DF2's tests of this slab with Cl, CO and an adatom, a finer k-mesh than the energies' moved an energy of adsorption by up to 0.02 eV (1.4%), a wider cell (where the site was the same) by 0.03 eV (2.2%), and more held layers by 0.04 eV (3.0%), where the percentages are of those energies' mean size.", "method": "Plane-wave PAW DFT in our DFT code. rev-vdW-DF2 made the structures and vibrations, from starts that learned potentials proposed, and r²SCAN+rVV10, optB88-vdW and RPBE are single points on those structures. optB88-vdW is close kin to rev-vdW-DF2, so their agreement shows little, and RPBE has no dispersion, so it binds large fragments too weakly. A star marks what is adsorbed. Each fragment is alone in its cell on a clean face, where a film that grows is crowded and rough. Energies are electronic, with no zero-point energy unless they say so. The slab is Cu64, with its lowest 32 atoms held, in a cell of 0.90 nm² by 22.5 Å, with a dipole correction. Its k-mesh is 2×2 shifted for structures and 4×4 shifted for energies, which are extrapolated from a Gaussian smearing of 0.2 eV. Each energy had a search for lower electronic states. rev-vdW-DF2's also tested for a magnet, and the other methods have spin only where it found one. Wavenumbers are with the slab held still, so by the reduced mass the stretch of a bond to one of its atoms is too low, by up to about half where that atom is much the lighter. Reactants and products are each at their lowest found, and apart, from runs that aren't among those timed here. Free molecules and solids were relaxed in rev-vdW-DF2 too, in cells and meshes of their own, and each method has one cutoff for them and the slab. Atoms count as bonded within 1.22 times the sum of their covalent radii plus 0.1 Å, and hollows of different stacking aren't told apart.", "search": "The learned potential PET-MAD began 18 scans and 40 guesses with the bonds half made, and refined the lowest, which it also tried at 24 other places. Another learned potential climbed from 32 copies of the lowest tops. DFT tried 4 of the lowest paths, and a lower one may exist. Moves between sites and conformers are taken to be faster than the step. One calculator jumped between all these structures, which is the likely cause of any warning on its trajectory's energy.", "known_errors": ["Against 15 barriers of small molecules on Ru, Rh, Ir and NiAl, derived from measurements (three are those of functionals that match molecular beams, one of them RPBE), the mean absolute error was 0.41 eV (46% of the mean size) in rev-vdW-DF2, 0.50 (55%) in r²SCAN+rVV10, 0.35 (39%) in optB88-vdW and 0.16 (18%) in RPBE. On average rev-vdW-DF2 put the 7 from the gas 0.56 eV (77%) too low, the 5 splittings on the surface 0.29 eV (31%) too low and the 3 recombinations 0.28 eV (22%) too high. In rev-vdW-DF2, 29 differences between them of over 0.2 eV (0.87 on average) were 58% off, and 86% had the right sign. So rev-vdW-DF2 missed our pass mark (0.2 eV and 25%, with differences under 50% off and 85% right in sign). RPBE met it. Trends between faces are barely tested. No measured case had a halogen, a precursor or a large ligand, or was on Mo or a silicide.", "A random 162 steps were searched again on PET-MAD alone, about three times as hard and from another seed. In rev-vdW-DF2 its top was over 0.1 eV lower (about 14% of a typical barrier) in 24, and that much higher in 11. Only 10 of the lower ones were converged saddles that lead to the products, and those were at most 0.5 eV lower.", "As a test of the program alone, VASP made r²SCAN+rVV10 single points on the same structures for 1099 steps of smaller fragments without spin. Its barriers differed from our DFT code's by a mean 0.004 eV (0.6% of their mean size), and by at most 0.03."], "outcome": "The top is a saddle that was converged on DFT's forces, with a negative curvature along its mode. DFT relaxations from its two sides gave the structures before and after it. Those could stop at 0.05 eV/Å, so either may be a shelf and no true minimum.", "top_above_the_reactants_eV": {"rev-vdW-DF2": 1.17, "r²SCAN+rVV10": 1.28, "optB88-vdW": 1.2, "RPBE": 1.09, "range": "0.19 eV, 16% of their mean size (0.11 eV without RPBE)"}, "top_above_the_free_molecule_eV": {"rev-vdW-DF2": -0.6, "r²SCAN+rVV10": -1.04, "optB88-vdW": -0.47, "RPBE": 0.39, "range": "1.43 eV, 229% of their mean size (0.57 eV without RPBE)", "signs": "differ, but only by RPBE's"}, "reaction_energy_eV": {"rev-vdW-DF2": 0.37, "r²SCAN+rVV10": 0.33, "optB88-vdW": 0.41, "RPBE": 0.24, "range": "0.17 eV, 50% of their mean size (0.08 eV without RPBE)", "signs": "agree"}, "rates": {"about": "By transition-state theory, at kT/h over the highest in free energy of the top and the two sides, with no tunnelling, diffusion or count of equivalent paths. Where two fragments meet, a constant is per site, and is to be multiplied by both coverages. The adsorbate's atoms vibrate harmonically on a rigid slab, with imaginary modes and those under 50 cm⁻¹ raised to that, which understates the entropy of what is loosely bound.", "°C": [200, 300, 400], "forward": {"rev-vdW-DF2_zero_point_change_to_the_top_eV": -0.18, "rev-vdW-DF2_prefactor_over_the_top_at_300_°C_per_s": "1.9e+13", "log10_rate_constant_per_s": {"rev-vdW-DF2": [2.6, 4.6, 5.9], "r²SCAN+rVV10": [1.5, 3.7, 5.2], "optB88-vdW": [2.4, 4.3, 5.7], "RPBE": [3.6, 5.3, 6.6], "range": [2.1, 1.6, 1.4], "range_without_RPBE": [1.1, 0.9, 0.7]}}, "backward": {"rev-vdW-DF2_zero_point_change_to_the_top_eV": -0.06, "rev-vdW-DF2_prefactor_over_the_top_at_300_°C_per_s": "6.9e+12", "log10_rate_constant_per_s": {"rev-vdW-DF2": [4.8, 6.3, 7.3], "r²SCAN+rVV10": [3.4, 5.1, 6.3], "optB88-vdW": [5.1, 6.5, 7.5], "RPBE": [4.4, 5.9, 7.0], "range": [1.7, 1.4, 1.2], "range_without_RPBE": [1.7, 1.4, 1.2]}}, "from_the_gas": {"about": "Of an ideal gas that is trapped at every collision, and then either leaves or takes this step, on 15 sites a nm².", "collisions_per_site_and_s_at_10_Pa": [11000.0, 10000.0, 9200.0], "log10_chance_per_collision": {"rev-vdW-DF2": [0.0, 0.0, -0.1], "r²SCAN+rVV10": [0.0, 0.0, 0.0], "optB88-vdW": [0.0, -0.2, -0.5], "RPBE": [-7.8, -7.2, -6.7], "range": [7.8, 7.2, 6.7], "range_without_RPBE": [0.0, 0.2, 0.5]}}}, "in_rev-vdW-DF2": {"apart": {"CHCCHO*": "C to 3 Cu (×2); O to 1 Cu", "CHCCO*": "C to 3 Cu (×2)", "H*": "H to 3 Cu"}, "along_the_path": {"before": {"eV_against_the_top_on_the_structures_mesh": -1.12, "parting_C4–H5_Å": 1.11, "bonded": "C to 3 Cu (×2); O to 1 Cu"}, "top": {"eV_against_the_top_on_the_structures_mesh": 0.0, "parting_C4–H5_Å": 1.75, "bonded": "C to 2 Cu (×2); H to 1 Cu"}, "after": {"eV_against_the_top_on_the_structures_mesh": -0.68, "parting_C4–H5_Å": 4.08, "bonded": "C to 3 Cu (×2); H to 3 Cu"}}, "at_the_top": {"bonds_to_the_slab_Å": {"C1–Cu(s)": [1.97, 2.11], "C3–Cu(s)": [2.01, 2.1], "H5–Cu(s)": [1.68]}, "own_bonds_Å": {"C1–H2": 1.1, "C1–C3": 1.39, "C3–C4": 1.41, "C4–O6": 1.18}, "bader_charge_e": -0.73, "bader_charges_e": {"C1": -0.28, "H2": 0.06, "C3": -0.24, "C4": 0.96, "H5": -0.17, "O6": -1.05}, "work_function_eV": {"clean": 5.02, "with_it": 5.05}, "d_band_centre_of_the_bonded_atoms_when_clean_eV": -2.44, "largest_move_of_a_slab_atom_Å": 0.17, "wavenumbers_cm-1": "763i 69 82 152 227 275 295 427 519 601 646 755 856 1053 1164 1324 1888 3004", "structure_Å": "C1 0.00 0.00 1.59; H2 -0.69 0.24 2.41; C3 0.70 -1.20 1.58; C4 0.62 -2.35 2.38; H5 -0.39 -3.30 1.31; O6 0.99 -2.94 3.32; Cu(s) -0.64 -1.16 -0.04; Cu(s) 0.71 1.12 0.13; Cu(s) 2.03 -1.23 0.07; Cu(s) 0.69 -3.46 0.03"}}, "notes": ["No barrier was sought between the gas and its adsorbed state."], "run_times": ["a search for a fragment's poses with the learned potential PET-MAD (70 atoms): 465 s on 16 vCPUs (Intel Xeon).", "a search for a step's saddles with the learned potential PET-MAD (70 atoms): 782 s on 16 vCPUs (AMD EPYC).", "rev-vdW-DF2 search for a saddle and its ends in our DFT code, with the learned potential PET-MAD choosing the steps, 2 runs (70 atoms): 1,320 to 2,296 s each on 16 vCPUs (AMD EPYC, Intel Xeon).", "rev-vdW-DF2 relaxation of a slab in our DFT code (64 atoms): 33 s on 16 vCPUs (AMD EPYC).", "rev-vdW-DF2 single point on a slab in our DFT code, with a search for lower electronic states, 3 runs (64 to 70 atoms): 61 to 1,544 s each on 16 vCPUs (AMD EPYC, Intel Xeon).", "r²SCAN+rVV10 single point on a slab in our DFT code, with a search for lower electronic states, 2 runs (64 to 70 atoms): 156 to 395 s each on 16 vCPUs (AMD EPYC, Intel Xeon).", "optB88-vdW single point on a slab in our DFT code, with a search for lower electronic states, 2 runs (64 to 70 atoms): 51 to 78 s each on 16 vCPUs (AMD EPYC).", "RPBE single point on a slab in our DFT code, with a search for lower electronic states, 2 runs (64 to 70 atoms): 42 to 129 s each on 16 vCPUs (AMD EPYC, Intel Xeon).", "searches for saddles and their ends with a learned potential, and not DFT (70 atoms): 9 s on one shared H100.", "rev-vdW-DF2 force constants of an adsorbate by finite differences in our DFT code (70 atoms): 464 s on 16 vCPUs (AMD EPYC)."]}